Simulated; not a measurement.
{"formula": "Ra2TaMoO6", "space_group": "Fm-3m", "property": "band gap", "method": {"name": "HSE06, without phonons or spin–orbit coupling", "program": "dft", "known_error": "In our one test on a magnet of a 4d or 5d metal HSE06's gap was about 2 eV wider than the measured one, and in 44 magnetic insulators of 3d metals it missed by 0.7 eV on average."}, "notes": ["Whether the gap is direct is judged in the zone of the magnetic cell, which is twice as large as the crystal's primitive cell and folds its bands.", "Spin–orbit coupling, which is left out, may change this gap.", "An atomic sphere holds only a third to three quarters of a 4d or 5d ion's spin.", "The remaining notes are on the crystal's structure and ground state.", "Nearly all the compounds of Ra from which the hull is built are copies of like elements' compounds, so a missing competing phase is likelier than usual.", "The gap in r²SCAN+U may be too narrow, but a U on Mo or W can also open a gap in a crystal that is really a metal.", "r²SCAN+U can choose the wrong magnetic order, or give one to a crystal that really has none."], "caution": "Some of these results are doubtful; see the notes after them.", "structure": {"cell": {"a": 8.325}, "sites": [["Ra", "8c", 0.25, 0.25, 0.25], ["Ta", "4a", 0, 0, 0], ["Mo", "4b", 0.5, 0.5, 0.5], ["O", "24e", 0.241, 0, 0]], "relaxed_in": "r²SCAN+U (U = 2.7 eV on Mo)", "starting_structure": "a guess, made by putting other elements into another crystal's structure, with its cell estimated from like compounds, by learned potentials and a fit to DFT's volumes"}, "values": {"band_gap_eV": 1.79, "gap_type": "indirect", "least_direct_gap_eV": 2.24, "band_gap_with_spin_orbit_eV": null, "sizes_of_the_largest_moments_within_atomic_spheres_μB": {"Mo": 1.7}}, "ground_state": {"method": "r²SCAN+U", "program": "dft", "energy_above_hull_meV_per_atom": 0, "band_gap_eV": 2.08, "band_gap_with_spin_orbit_eV": 2.08, "magnetic_order": "antiferromagnetic"}, "notes_on_the_results": {"notes": ["HSE06 can hold up moments and open a false gap in a compound of a 4d or 5d metal that is really a metal, as many ruthenates and molybdates are.", "HSE06 with spin–orbit coupling isn't set up here for magnets. The change that the coupling makes in r²SCAN+U would leave a gap of 1.79 eV, but what it does to this partly filled shell there needn't hold in HSE06.", "The remaining notes are on the crystal's structure and ground state.", "The lowest calculated mixture of competing phases rests on the fitted energy of Mo, with which that metal's compounds are usually off by 0.1 eV for each of its atoms, and seldom by over 0.3. Alloys and other metal-rich compounds of Mo are left out in r²SCAN+U, and one of them might lower the mixture."]}, "run_times": {"this_property": ["HSE06 single point with band energies (20 atoms, 3×3×3 k-mesh, bands at 5 k-points, spin-polarised): 28 s on 32 vCPUs (Intel Xeon).", "PBEsol+U single point (20 atoms, 8 k-points, spin-polarised): 19 s on 4 vCPUs (Intel Xeon).", "HSE06 single point (20 atoms, 3×3×3 k-mesh, spin-polarised): 24 s on 16 vCPUs (Intel Xeon).", "Together these used 23 vCPU-minutes."]}}